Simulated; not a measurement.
{"formula": "Li2Cu2TiTe4", "space_group": "C2/m", "property": "band gap", "method": {"name": "HSE06, without phonons or spin–orbit coupling", "program": "dft", "known_error": "In our tests HSE06 left no gap in two magnets that are measured to have one of about 1 eV or more."}, "notes": ["The calculation keeps the crystal's symmetry, so it could miss a gap that needs orbitals or charges to order, or atoms to pair."], "caution": "The crystal's structure or ground state is in some doubt; see the notes after the results.", "values": {"band_gap_eV": 0.0, "sizes_of_the_largest_moments_within_atomic_spheres_μB": {"Ti": 0.34}}, "structure": {"cell": {"a": 14.918, "b": 3.922, "c": 7.829, "beta": 118.75}, "sites": [["Li", "4i", 0.1261, 0, 0.6721], ["Cu", "4i", 0.3133, 0, 0.0172], ["Ti", "2a", 0, 0, 0], ["Te", "4i", 0.2155, 0, 0.2248], ["Te", "4i", 0.4931, 0, 0.7372]], "relaxed_in": "r²SCAN+rVV10", "starting_structure": "a calculated one from the Alexandria database"}, "ground_state": {"method": "r²SCAN+rVV10", "program": "dft", "energy_above_hull_meV_per_atom": 85, "band_gap_eV": 0.0, "band_gap_with_spin_orbit_eV": 0.0, "magnetic_order": "antiferromagnetic", "kind_of_order_is_decided_in_this_method": false}, "notes_on_the_results": {"notes": ["The valence and conduction bands overlap, by at least 0.39 eV.", "The remaining notes are on the crystal's structure and ground state.", "The magnetic order is undecided, since the lowest states are too close to rank with confidence. DFT often gives a metal weak moments that the real one lacks, so this one's may not be real."]}, "run_times": {"this_property": ["HSE06 single point with band energies, 2 runs (18 atoms, 42 k-points, bands at 13 k-points, spin-polarised): 42 to 53 s each on 32 vCPUs (AMD EPYC).", "PBEsol+U single point, 6 runs (18 atoms, 6 k-points, spin-polarised): 10 to 27 s each on 4 vCPUs (Intel Xeon), summing to 1.8 min.", "PBEsol+U search for the lowest filling of the orbitals (18 atoms, 6 k-points, spin-polarised, light settings): 2.7 min on 4 vCPUs (Intel Xeon).", "Together these used 69 vCPU-minutes."]}}